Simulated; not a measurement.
{"material": "amorphous Si₈₂P₁₈ oxide", "nominal_atomic_percent": {"O": 67.64, "P": 5.83, "Si": 26.54}, "how_its_cells_were_made": "The learned potential PET-MAD-S 1.6 cooled 6 melts of about 102 atoms (starting temperature 4400 to 4500 K) at 98 to 99 K/ps, with its pressure corrected to DFT's, to 45% of their starting temperature, and then to 300 K in a few ps. VASP, in r²SCAN+rVV10 without spin, then relaxed each glass's atoms and volume at 0 K. Springs kept the hot anions from pairing. So fast a quench leaves more disorder than a real glass has, and the composition may really crystallise or unmix.", "cell": "Number 2 of 6. One cell's values scatter about the glass's.", "atoms_in_the_cell": {"O": 69, "P": 6, "Si": 27}, "structure": {"method": "A learned potential's quench, last relaxed in r²SCAN+rVV10 by our DFT code.", "cubic_cell_side_angstrom": 11.37, "positions_angstrom": {"O": [[2.08, 1.94, 5.37], [5.59, 3.35, 3.2], [11.33, 5.52, 4.92], [10.72, 1.7, 1.15], [4.11, 9.74, 0.76], [7.18, 4.37, 8.65], [7.32, 10.9, 8.26], [1.92, 8.64, 10.24], [10.2, 5.39, 7.33], [3.23, 5.03, 1.14], [4.29, 2.56, 0.81], [11.17, 0.61, 5.82], [10.39, 3.49, 3.59], [0.15, 9.14, 6.42], [2.22, 2.51, 8.09], [2.48, 4.41, 6.4], [0.97, 5.13, 2.55], [5.54, 8.49, 7.49], [0.13, 2.98, 6.72], [0.4, 7.13, 8.23], [5.45, 10.94, 2.56], [8.97, 0.61, 6.97], [4.13, 6.6, 6.16], [2.85, 3.76, 10.29], [0.86, 4.7, 8.75], [9.69, 7.4, 5.51], [8.73, 0.31, 0.34], [0.9, 0.06, 3.63], [9.88, 10.14, 8.94], [2.54, 9.03, 7.76], [3.23, 4.53, 3.64], [11.12, 11.35, 10.84], [8.87, 9.46, 6.59], [2.15, 10.78, 5.87], [3.4, 9.57, 3.13], [1.14, 10.69, 8.83], [8.77, 3.63, 10.54], [10.17, 9.72, 4.24], [5.41, 5.9, 3.42], [10.57, 10.66, 1.78], [5.41, 8.38, 2.36], [6.11, 7.92, 4.89], [0.54, 2.59, 10.26], [2.74, 7.04, 2.85], [8.02, 1.84, 8.85], [7.85, 8.49, 8.83], [2.25, 8.3, 5.13], [4.63, 4.86, 8.06], [6.5, 1.51, 6.84], [6.03, 6.69, 9.39], [9.86, 5.88, 2.74], [7.58, 4.44, 2.09], [10.81, 4.27, 0.53], [10.82, 1.22, 8.38], [8.78, 4.95, 5.1], [6.79, 2.07, 1.53], [7.92, 2.65, 3.74], [5.38, 0.39, 11.07], [9.31, 2.62, 5.97], [6.59, 6.21, 6.89], [7.57, 7.05, 2.68], [6.24, 2.81, 10.51], [10.23, 5.76, 9.74], [8.73, 5.97, 0.43], [3.46, 10.54, 9.62], [4.96, 4.23, 5.55], [1.71, 2.9, 1.16], [0.87, 8.91, 2.9], [5.67, 9.24, 10.1]], "P": [[4.66, 9.77, 2.23], [10.15, 0.3, 0.66], [11.18, 5.84, 8.49], [6.99, 3.12, 2.62], [7.6, 0.94, 7.6], [2.22, 9.61, 9.2]], "Si": [[6.13, 7.34, 3.37], [5.64, 1.86, 0.29], [7.53, 3.15, 9.62], [11.02, 11.23, 9.2], [1.26, 0.55, 5.16], [0.25, 2.85, 0.45], [4.79, 4.54, 3.99], [3.05, 3.55, 0.5], [6.26, 8.26, 8.97], [4.67, 10.33, 10.71], [1.72, 2.97, 6.59], [2.29, 8.43, 3.51], [8.44, 5.89, 2.01], [9.99, 5.86, 5.78], [8.54, 9.78, 8.13], [11.03, 4.99, 3.42], [9.64, 4.91, 10.98], [10.09, 8.96, 5.68], [1.75, 9.28, 6.33], [11.3, 10.21, 3.17], [10.39, 1.65, 6.81], [1.62, 3.36, 9.32], [9.13, 3.4, 4.64], [2.53, 5.48, 2.54], [6.11, 5.5, 8.29], [5.58, 7.37, 6.32], [3.96, 5.02, 6.59]]}}, "density": {"method": "The volume that VASP's r²SCAN+rVV10 gave after the learned potential's quench.", "known_error": "It was 4% from the measured density (root mean square) in 45 oxide glasses and dense films.", "g_per_cm3": 2.31}, "thermal_conductivity": {"method": "Calculated by the harmonic theory of Allen and Feldman, in r²SCAN+rVV10 without spin, by our plane-wave PAW DFT code. That relaxed the cell's atoms again at its volume, to 0.003 eV/Å, and found its force constants by perturbation theory, at 500 eV and Γ. They were interpolated to 4×4×4 wavevectors, with the long-ranged forces of the Born charges. A mode's diffusivity sums its couplings to the others by the heat flux, and we gave that sum's delta function a Gaussian's standard deviation of 1.5 meV, which is four spacings of the lower half of the modes. The modes have Bose–Einstein statistics, and the structure is frozen at every temperature. Anharmonicity, the long free paths of sound waves, any electrons' heat and a film's interfaces are left out.", "known_error": "It usually reads low, and it failed its check on films. For about 55 bulk oxide glasses at room temperature, it gave a median 0.8 of the measured value, and 0.65 to 1.1 for eight in ten. About a quarter of those were measured as diffusivities, which we multiplied by our own heat capacities. For 19 oxide and nitride films the median was 0.8 too, but that range was 0.5 to 1.6, and it predicted the changes between one laboratory's films no better than assuming none. In–Zn and In–Ga–Zn oxides read 0.45 to 0.75, and no oxide of Hf or Zr could be checked. Other temperatures are nearly unchecked, and the cold values can be much lower still, as Si₃N₄'s was at 100 K.", "at_300_k_w_per_m_k": 0.817, "along_x_y_and_z_at_300_k_w_per_m_k": [0.78, 0.756, 0.915], "by_temperature_w_per_m_k": {"100 K": 0.399, "150 K": 0.556, "200 K": 0.669, "250 K": 0.752, "300 K": 0.817, "400 K": 0.908, "500 K": 0.967, "600 K": 1.01}}, "dielectric_response": {"method": "Perturbation theory in r²SCAN+rVV10 by our DFT code, on a shifted 2×2×2 mesh, with the ions' part from the harmonic modes at Γ. One soft mode can dominate that part in a cell.", "known_error": "These weren't themselves checked against measurements. In 356 oxide cells both constants were a median 2% above those of a method in VASP, whose static constant erred by about 25% against measured oxides. That one was 1.6 to 1.8 times too high for five of nine films with much La or Zr, and only 0.4 to 0.6 of the four highest measured constants, those of Nb₂O₅, SrTa₂O₆, LaLuO₃ and a bismuth borate.", "electronic_dielectric_constant": 2.19, "static_dielectric_constant": 4.05, "mean_born_charges_e": {"O": -1.57, "P": 3.47, "Si": 3.23}}, "run_times": ["r²SCAN+rVV10 relaxation, perturbation theory with a field and Allen–Feldman sums in our DFT code (102 atoms): 457 s on 16 vCPUs (AMD EPYC)."]}